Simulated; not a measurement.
{"formula": "ZrC", "space_group": "Fm-3m", "property": "the elastic constants, and the bulk, shear and Young's moduli", "method": {"name": "small strains, starting from the crystal as relaxed in OFR2", "program": "VASP 6.6.1", "run_in": "OFR2", "as_run": ["VASP strained the relaxed crystal, in OFR2."], "in_general": "The cell is strained slightly along each independent direction, its atoms are relaxed, and the elastic constants are read from the stresses, in the ground state's own method and magnetic order. The moduli are Hill's means for a dense polycrystal at 0 K. They say how a perfect crystal gives at first, and nothing of when it yields or breaks. Our DFT code, VASP or ABINIT gives the forces and stresses, and our own scripts fit the constants to them. Outside our DFT code they also relax the atoms, and they correct VASP's stress for its cutoff."}, "notes": ["VASP strained the relaxed crystal, in OFR2."], "structure": {"cell": {"a": 4.7}, "sites": [["Zr", "4a", 0, 0, 0], ["C", "4b", 0.5, 0.5, 0.5]], "relaxed_in": "OFR2", "starting_structure": "a measured one from the Crystallography Open Database"}, "values": {"bulk_modulus_in_GPa": 231, "shear_modulus_in_GPa": 172, "Young's_modulus_in_GPa": 414}, "notes_on_the_results": {"notes": ["Elastic constants in GPa (atoms relaxed under strains of about 2%): C₁₁ = 490, C₁₂ = 102, C₄₄ = 159.", "A polycrystal, by Hill's mean: bulk modulus 231 GPa, shear modulus 172 GPa, Young's modulus 414 GPa, Poisson's ratio 0.20."]}, "run_times": {"this_calculation": ["The learned potential PET-OMat, finite-difference Hessian to precondition DFT's relaxation, 2 runs (2 atoms): 1 s each on 4 vCPUs (AMD EPYC).", "VASP, OFR2 relaxation in a fixed cell for the elastic constants, 2 runs (2 atoms, 25×25×25 k-mesh, 1 step): 15 min each on 16 vCPUs.", "Together these used 8.0 vCPU-hours."]}}